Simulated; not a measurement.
{"formula": "Sc2Ru3Sn", "space_group": "Cmmm", "property": "orbital make-up of the electronic states", "method": {"name": "r²SCAN, with Löwdin's projections of the states", "program": "our DFT code", "known_error": "In our tests on 61 crystals, our DFT code and VASP agreed within 0.05 eV on a centre and 1 point on a share nine times in ten, but another choice of orbitals often changes a share by 10 to 60% of itself, and typically moves a centre by 0.1 eV, or by 0.3 for an early metal's d and 0.7 for a metal's p."}, "notes": ["Our DFT code projects the states on free atoms' orbitals, made orthogonal by Löwdin's method, and our own script averages over energy, so counts and shares are approximate.", "A shell's centre is the mean energy of the middle 80% of its filled states, over all its element's atoms, and its marks are the means around their 10% and 90% points. Its count includes its share of the bonds, so a formally empty shell has one too.", "Energies are from the Fermi level, and states are counted down to −12 eV, or −17 for Sc 3d, Sn 5s and Sn 5p. A shell may have gaps between its marks, so its centre is a mean and needn't be a level. Weight in a distant band can pull a mark far out, and the centre too.", "Densities of states are of both spins, and are converged to about 5%, except beside narrow peaks and in dips. Those at the Fermi level are averaged over about 0.1 eV, so beside a steep edge they take in its tail.", "The rest of the states lies in shells that aren't named, such as most elements' outer s, or in no orbital, as between the atoms. Most metals' empty p shells aren't projected on, so their neighbours' counts and shares take in part of that weight.", "The d shell of Sc is wide enough to take in part of the neighbours' states, so its weight in the filled states and at the Fermi level can be too high.", "These states are calculated without spin–orbit coupling, which would split Sn 5p."], "structure": {"cell": {"a": 4.457, "b": 13.52, "c": 3.238}, "sites": [["Sc", "4i", 0, 0.3346, 0], ["Ru", "2c", 0.5, 0, 0.5], ["Ru", "4j", 0, 0.1655, 0.5], ["Sn", "2a", 0, 0, 0]], "relaxed_in": "r²SCAN", "starting_structure": "a calculated one from the Alexandria database"}, "values": {"filled_shells": {"Sc 3d": {"electrons_per_atom": 1.8, "centre_eV": -1.89, "lower_mark_eV": -3.7, "upper_mark_eV": -0.5}, "Ru 4d": {"electrons_per_atom": 7.6, "centre_eV": -1.74, "lower_mark_eV": -3.5, "upper_mark_eV": -0.5}, "Sn 5s": {"electrons_per_atom": 1.2, "centre_eV": -8.3, "lower_mark_eV": -9.6, "upper_mark_eV": -4.6}, "Sn 5p": {"electrons_per_atom": 2.7, "centre_eV": -3.61, "lower_mark_eV": -5.6, "upper_mark_eV": -1.0}}, "states_at_the_fermi_level_per_eV_per_atom": 0.57, "mean_states_per_eV_per_atom_in_ranges_from_the_fermi_level": {"−1.5 to 0 eV": 1.45, "−0.3 to 0 eV": 0.88, "0 to 0.3 eV": 0.45, "0 to 1.5 eV": 0.26}, "shares_at_the_fermi_level_percent": {"Ru 4d": 61, "Sc 3d": 14, "Sn 5p": 9, "Sn 5s": 1, "the rest": 15}, "states_at_the_fermi_level_per_eV_per_atom_of_its_element": {"Sc 3d": 0.25, "Ru 4d": 0.7, "Sn 5s": 0.026, "Sn 5p": 0.3}}, "ground_state": {"method": "r²SCAN", "program": "our DFT code", "energy_above_hull_meV_per_atom": 21, "magnetic_order": "none"}, "notes_on_the_results": {"notes": ["Within 1.5 eV of the Fermi level the density of states, per eV and atom and averaged over about 0.1 eV, is highest (1.88) at −1.30 eV. Within 1.5 eV of the Fermi level it is lowest (0.072) at +1.15 eV.", "The remaining notes are on the crystal's structure and ground state.", "The crystal lies 21 meV per atom above another structure of this formula, one built by analogy with a form of PaSc₂Ru₃, in space group P-3m1."]}, "run_times": {"this_property": ["Our DFT code, r²SCAN single point with density of states (6 atoms, 891 k-points, 5,120-point k-mesh for the density of states): 23 s on 16 vCPUs (AMD EPYC)."]}}